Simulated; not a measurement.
{"formula": "Hf15Zr", "space_group": "P-6m2", "property": "electric field gradients and quadrupole couplings", "method": {"name": "r²SCAN", "program": "dft", "known_error": "In our tests on 74 crystals, 83 quadrupole couplings of various elements lay typically 10% from the measured ones, and within 25% four times in five, though small ones can be far off."}, "notes": ["The gradients are for atoms at rest. Vzz is the tensor's principal value of largest size. A coupling is the size of eQVzz/h, for the isotope's tabulated quadrupole moment Q (Stone, IAEA, INDC(NDS)-0833, 2021). A site's number counts its element's sites in the structure's order.", "Spin–orbit coupling is left out, which can move the gradients at and beside Hf. In our tests it moved some heavy elements' by next to nothing, and Bi's in Bi₂Se₃ by over half."], "caution": "Some of these results are doubtful; see the notes after them.", "values": {"sites": {"Hf1": {"Vzz_1e21_V_per_m2": 9.32, "asymmetry": 0.0, "Vzz_axis": "along c", "isotope": "177Hf", "quadrupole_coupling_size_MHz": 759, "highest_NQR_line_MHz": 163}, "Hf2": {"Vzz_1e21_V_per_m2": 8.63, "asymmetry": 0.0, "Vzz_axis": "along c", "isotope": "177Hf", "quadrupole_coupling_size_MHz": 704, "highest_NQR_line_MHz": 151}, "Hf3": {"Vzz_1e21_V_per_m2": 8.77, "asymmetry": 0.07, "Vzz_axis": "along c", "isotope": "177Hf", "quadrupole_coupling_size_MHz": 715, "highest_NQR_line_MHz": 153}, "Hf4": {"Vzz_1e21_V_per_m2": 8.18, "asymmetry": 0.16, "Vzz_axis": "along c", "isotope": "177Hf", "quadrupole_coupling_size_MHz": 666, "highest_NQR_line_MHz": 142}, "Hf5": {"Vzz_1e21_V_per_m2": 9.42, "asymmetry": 0.0, "Vzz_axis": "along c", "isotope": "177Hf", "quadrupole_coupling_size_MHz": 767, "highest_NQR_line_MHz": 164}, "Zr": {"Vzz_1e21_V_per_m2": 4.55, "asymmetry": 0.0, "isotope": "91Zr", "quadrupole_coupling_size_MHz": 19.3, "highest_NQR_line_MHz": 5.8}}}, "structure": {"cell": {"a": 6.402, "c": 10.113}, "sites": [["Hf", "1a", 0, 0, 0], ["Hf", "2h", "1/3", "2/3", 0.2503], ["Hf", "3j", 0.4997, 0.5003, 0], ["Hf", "3k", 0.5002, 0.4998, 0.5], ["Hf", "6n", 0.833, 0.167, 0.249], ["Zr", "1b", 0, 0, 0.5]], "relaxed_in": "r²SCAN", "starting_structure": "a guess, made by putting other elements into another crystal's structure, and relaxing or resizing it with learned potentials"}, "ground_state": {"method": "r²SCAN", "program": "dft", "energy_above_hull_meV_per_atom": 4, "magnetic_order": "none"}, "notes_on_the_results": {"notes": ["At Zr, a coarser mesh of k-points may change the gradient by up to a quarter, or by 0.04 × 10²¹ V/m² where it is small."]}, "run_times": {"this_property": ["r²SCAN single point with electric field gradients (16 atoms, 700 k-points): 77 s on 16 vCPUs (Intel Xeon).", "r²SCAN single point with electric field gradients (16 atoms, 320 k-points): 3.1 min on 4 vCPUs (Intel Xeon).", "Together these used 33 vCPU-minutes."]}}